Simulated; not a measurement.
{"formula": "MnTiO3", "space_group": "R-3", "property": "relaxed structure and ground state", "method": {"name": "r²SCAN", "program": "VASP 6.6.1", "in_general": "The crystal is relaxed with density functional theory in VASP, a plane-wave PAW code, using r²SCAN, a meta-GGA functional, with spin. DFT starts from a learned potential's guess (PET-MAD or PET-OMat) where that lies near the starting structure, and from the starting structure too where the guess goes far. A few collinear magnetic orders are tried wherever a moment survives, and the relaxation keeps the starting symmetry unless such an order lowers it. All this is at 0 K, for perfectly ordered crystals, without zero-point energy, spin–orbit coupling, a Hubbard U or long-range dispersion forces. VASP gives the energies, forces and stresses, and our own optimiser moves the atoms and the cell, with the stress corrected for the finite cutoff."}, "values": {"volume_Å3_per_atom": 10.74, "density_g_per_cm3": 4.66, "formation_energy_eV_per_atom": -2.842, "cohesive_energy_eV_per_atom": 6.1, "band_gap_eV": 1.92, "least_direct_gap_eV": 2.0, "magnetic_order": "antiferromagnetic", "net_spin_moment_μB_per_formula_unit": 0.0, "largest_atomic_spin_moment_μB": 4.06}, "structure": {"cell": {"a": 5.116, "c": 14.216}, "sites": [["Mn", "6c", 0, 0, 0.142], ["Ti", "6c", 0, 0, 0.3533], ["O", "18f", 0.0149, 0.3747, 0.9221]], "relaxed_in": "r²SCAN", "starting_structure": "a measured one from the Crystallography Open Database", "before_relaxation": {"space_group": "R-3", "cell": {"a": 5.139, "c": 14.286}, "sites": [["Mn", "6c", 0, 0, 0.1398], ["Ti", "6c", 0, 0, 0.3522], ["O", "18f", 0.0133, 0.3759, 0.9241]]}}, "measured": ["Measured at an unlisted temperature: a = 5.139 Å and c = 14.286 Å (Liferovich and Mitchell, Physics and Chemistry of Minerals, 2005; COD 9007384). The relaxed volume is 1.4% smaller. In the measured cell, the relaxed fractional coordinates put every atom within 0.04 Å of its measured place."], "notes_on_the_results": {"notes": ["Relaxed MnTiO₃: space group R-3, 10 atoms in the primitive cell, 10.74 Å³ per atom, 4.66 g/cm³", "Neighbours: Mn has 6 O (3 at 2.09 and 3 at 2.25 Å) [MnO₆ octahedron, angles 74 to 102°]. Ti has 6 O (3 at 1.88 and 3 at 2.09 Å) [TiO₆ octahedron, uneven bonds, angles 81 to 102°]. O has 2 Ti at 1.88 and 2.09 Å and 2 Mn at 2.09 and 2.25 Å. The shortest Mn–Ti distance is 3.00 Å, Ti–Ti 3.01 Å and Mn–Mn 3.04 Å.", "Formation energy: −2.842 eV per atom, from antiferromagnetic δ-Mn (space group Im-3m, lower in r²SCAN than its usual form), ω-Ti (space group P6/mmm, lower in r²SCAN than its usual form) and O₂ molecules.", "Cohesive energy: 6.10 eV per atom, from free atoms. The elements' own are Mn 3.23, Ti 4.67, O 2.81.", "Magnetism: antiferromagnetic, with no net moment. Spins are opposed in all of the Mn–Mn pairs at 3.04 Å and in all at 4.04 Å. The spins form alternating (012) layers, 1.6 to 2.1 Å apart. The moments within atomic spheres, whose radii are about 0.4 of each atom's shortest bond and so grow with it, are Mn ±4.06 μB.", "This is the lowest state found from eight collinear starts. On the structure relaxed from parallel spins, rougher runs with fewer k-points give the states these energies in meV per Mn, by the share of Mn–Mn pairs that are opposed: this order (all at 3.06 Å and all at 3.97 Å), −44; all at 3.06 Å and none at 3.97 Å, −42; 2/3 at 3.06 Å and none at 3.97 Å, −32; 2/3 at 3.06 Å and all at 3.97 Å, −30; parallel, 0. With each relaxed and with the full k-points, this state lies 47 meV per Mn below parallel spins. The list leaves out further states, from −19.9 up.", "Band gap (r²SCAN): 1.92 eV, indirect, from a point near k = (0.43, −0.04, 0.77) to a point near k = (0.09, 0.4, 0.7). The least direct gap is 2.00 eV, at a point near k = (0.11, 0.39, 0.22). Here k is in the reciprocal axes of the conventional cell."]}, "run_times": {"this_calculation": ["VASP, r²SCAN single point, 6 runs (spin-polarised, light settings): from 1.9 min (10 atoms, 50 k-points) to 7.6 min (20 atoms, 25 k-points) on 4 vCPUs (AMD EPYC), summing to 24 min.", "VASP, r²SCAN single point, 6 runs (spin-polarised): from 3.4 min (10 atoms, 6×6×6 k-mesh) to 8.9 min (20 atoms, 32 k-points, light settings) on 16 vCPUs, summing to 32 min.", "The learned potential PET-OMat, finite-difference Hessian to precondition DFT's relaxation, 2 runs (10 atoms): 10 to 12 s each on 4 vCPUs (Intel Xeon).", "VASP, r²SCAN relaxation, 2 runs (10 atoms, spin-polarised, 3 steps): 3.1 min (50 k-points) and 4.2 min (4×4×4 k-mesh) on 16 vCPUs (AMD EPYC).", "VASP, r²SCAN single point with band energies (10 atoms, 6×6×6 k-mesh, bands at 181 k-points, spin-polarised): 16 min on 16 vCPUs (Intel Xeon).", "Together these used 17 vCPU-hours."]}}